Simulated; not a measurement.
{"property": "core-level binding energies and their shifts (XPS)", "surface": "hydroxylated monoclinic ZrO₂(-111), with 4.5 bridging OH per nm²", "species": "Hf(NEtMe)4 (tetrakis(ethylmethylamido)hafnium), after a reaction on the surface. It has become C12H33HfN4 (with H from the slab, bonded to the surface's O and Zr). Within the slab 1 Zr–O and 1 O–H bonds opened.", "structure_from": "r²SCAN+rVV10 in our DFT code relaxed it, after a search with a learned potential. That search was for the whole adsorbate and met this product on the way, so other products may lie lower, and the barrier to it wasn't calculated. In that functional it lies at -2.57 eV from the clean slab and the free adsorbate.", "series": ["Core levels of the products of the adsorption of compounds of Hf on hydroxylated monoclinic ZrO₂(-111), with 4.5 bridging OH per nm², changing the ligands", "Core levels of the products of the adsorption of Hf(NEtMe)4 on hydroxylated crystalline oxides, changing the oxide", "Core levels of the products of the adsorption of Hf(NEtMe)4 on monoclinic ZrO₂(-111), changing how the surface is ended"], "slab": "The slab was cut from the bulk crystal, with 3 trilayers, of which the lowest is held. Water was split on it, at places that were sought with the learned potential PET-MAD and ranked in r²SCAN+rVV10. Its back has the same ending, which is held too. Here its cell has 44 H, 78 O, 36 Zr, Hf, 12 C and 4 N in all, on 1.33 nm², which makes 0.75 of the added species per nm². Every OH bridges two Zr, whereas half of those on the like face of HfO₂ are terminal, so the two differ in their sites as well as their cation.", "definition": "A binding energy is the energy that takes one electron out of that atom's core shell, with the other electrons relaxed and the nuclei held, as in the main line of an X-ray photoelectron spectrum (XPS). It counts from the clean face's vacuum level, with the substrate's own lines held where they are on the clean face, as spectra are aligned in practice. A measured spectrum counts from the sample's Fermi level, and so lies several eV lower, so it's the distances between the lines here, the substrate's included, that compare with one. A shift is this line less the other, so that a positive one is a higher binding energy. Its initial-state part is the change in the depth of the shell's Kohn–Sham level without a hole, and its final-state part is the rest, which is negative where the hole is better screened. Satellites, multiplets and vibrations are left out.", "method": "Plane-wave PAW DFT in VASP 6.6.1, in r²SCAN, HSE06 and PBEsol, all on that one structure, with a cutoff of 450 eV, real-space projectors, Gaussian smearing of 0.05 eV, the Γ point, and the Coulomb kernel cut off across the vacuum. The PAW files are H, O, Zr_sv, Hf_sv_GW, C and N_GW. Each energy is the difference of two self-consistent total energies, with and without the hole (ΔSCF). The hole is spherical and has no spin, and the rest of the core is frozen. The runs have no spin. The electron leaves the slab. Our own classical correction turns the thin slab, with a hole in every cell, into a thick solid with one hole. It treats the hole as a charge in a layered dielectric (after Komsa and Pasquarello, Phys. Rev. Lett. 110, 095505, 2013), whose permittivity is the slab's own answer to a field in r²SCAN. With a hole the bands' fillings are held, with few or no empty bands, so VASP's warnings of too few bands and of their order are expected. The energy is minimised until a step gains under 3 meV, or for at most 16 steps (twice, if those still gain over 30), in PBEsol from the ground state's orbitals, and then in each other functional from the last one's. That aims at the state which grows out of the ground state, though where the hole pulls an empty level down, electrons can drift into it. Charges are Bader's, from critic2, and count the hole's own. They're only a rough guide to a shift, since a hole makes its atom's basin swell, and the border between two atoms of one element moves easily. So a species' gain of Bader electrons overstates what the hole draws from the slab, most of all where its atom is bonded to the surface. A bond here is a distance within about 0.4 Å of the sum of two covalent radii.", "scale": "The calculation gives only differences, so each functional is made to match one measured line of each element, which no shift depends on: Hf 4f7/2 at 14.2 eV from the Fermi level in hafnium (as given by the X-Ray Data Booklet), with HSE06 made to match r²SCAN on HfCl4 gas instead; N 1s at 405.52 eV in NH3 gas (as given by Jana and Herbert, 2023); C 1s at 290.84 eV in CH4 gas (as given by Wang and Chong, 2025); Zr 3d5/2 at 178.8 eV from the Fermi level in zirconium (as given by the X-Ray Data Booklet), with HSE06 made to match r²SCAN on ZrCl4 gas instead; O 1s at 539.9 eV in H2O gas (as given by Ozaki et al., 2016). ", "known_errors": "Our lab check was on OH, water and small molecules on oxides, half of them on TiO₂. r²SCAN missed 14 measured shifts between two lines of one element in one sample by 0.30 eV on average, or 11% of their mean size (HSE06 by 0.31 eV and PBEsol by 0.29 eV), and by 1.1 at most, and had the right sign in 14 of the 14 of 0.2 eV or more. It missed 4 distances between lines of unlike elements by 0.34 eV on average, or 0.16% (HSE06 by 0.26 eV and PBEsol by 0.53 eV), and by 0.5 at most. That met our own marks. It had no case like this one, with such a species on this sort of substrate, so these values' errors may be larger. A transition metal's own line in a compound is less sure: r²SCAN missed 6 measured shifts of Ti, Cr, Fe and Co between gases by 0.45 eV on average, or 18% (HSE06 by 0.30 eV). The scale of Hf and Zr is set in a metallic crystal, and carries over to other materials less well. On such scales r²SCAN's binding energies of gases were off from measurements by -0.1 to +0.1 eV for Sn, -1.2 to -0.3 eV for Ti, -1.1 to -0.3 eV for Cr, +0.3 to +0.4 eV for Fe and +0.2 to +0.9 eV for Co (at most 0.3%), and no other element was tested. A distance between such a line and another element's has that error too, and shifts between like compounds should be surer. On the molecules by which we chose the PAW files, r²SCAN's shifts differed on average from those of all-electron PySCF, whose whole core relaxes, by 0.04 eV for Hf (2%; 3 molecules; 0.25 eV in the final-state part alone), 0.04 eV for N (1%; 8 molecules; 0.02 eV in the final-state part alone), 0.05 eV for C (1%; 10 molecules; 0.03 eV in the final-state part alone), 0.05 eV for Zr (2%; 4 molecules; 0.05 eV in the final-state part alone) and 0.03 eV for O (2%; 8 molecules; 0.05 eV in the final-state part alone). In tests on a few insulators and semiconductors, a line moved by 0.03 eV on average and 0.16 at most with the holes twice as far apart, at the same coverage (21 holes, in PBEsol); by 0.03 eV on average and 0.10 at most with a thicker slab (9 holes, in PBEsol); by 0.01 eV on average and 0.08 at most with a finer k-mesh (15 holes, in PBEsol); by 0.03 eV on average and 0.13 at most with a cutoff of 600 eV and exact projectors (9 holes, in r²SCAN). Between our thin slabs of one compound, the distance of the substrate's own lines from each other varies by up to about 0.4 eV (0.7 in SrTiO₃). No shift of a surface species from a free molecule was checked against measurements, and such a one also has the error of the face's vacuum level. The lines are for this coverage, and include the field of the species in the other cells. In three PBEsol tests outside metals, a quarter of the coverage moved a line by 0.14 to 0.37 eV, or 14 to 27% of the species' change to the vacuum level. A line also depends on its structure: bonds 0.02 Å shorter moved one molecule's Hf 4f by 0.22 eV.", "substrate": {"about": "Its own lines are of a hole on one atom near the clean slab's middle, which is only 5 Å under its outermost atoms, moved by their initial-state shifts to the mean of that element's atoms there.", "binding_energy_eV": {"Zr 3d5/2": {"r²SCAN": 186.1, "HSE06": 186.12, "PBEsol": 185.78}, "O 1s": {"r²SCAN": 534.66, "HSE06": 534.63, "PBEsol": 534.83}}, "standard_deviation_of_those_atoms'_levels_in_r²SCAN_eV": {"Zr": 0.05, "O": 0.22}, "electronic_permittivity_in_the_slab's_middle_in_r²SCAN": 4.9, "change_of_the_vacuum_level_from_the_clean_face's_in_r²SCAN_eV": -0.51}, "lines": [{"line": "Hf 4f7/2", "atom": "Hf1", "which_is": "Hf in C12H33HfN4, bonded to 4 N, and to 2 O of the surface", "atoms_like_it_with_itself": 1, "bond_lengths_ang": {"N": [2.09, 2.1, 2.27, 2.47], "surface O": [2.1, 2.23]}, "height_over_the_clean_face's_outermost_heavy_atom_ang": 1.6, "binding_energy_eV": {"r²SCAN": 20.69, "HSE06": 20.71, "PBEsol": 20.35}, "shifts": [{"from": "free Hf(NEtMe)4's Hf bonded to 4 N", "eV": {"r²SCAN": 0.56, "HSE06": 0.58, "PBEsol": 0.49}, "initial-state_part_in_r²SCAN_eV": 1.48, "final-state_part_in_r²SCAN_eV": -0.92}], "in_r²SCAN": {"bader_charge_without_and_with_the_hole_e": [2.52, 2.54], "species'_gain_of_bader_electrons_with_the_hole": 0.27, "correction_for_the_hole's_images_already_included_eV": 2.84}}, {"line": "N 1s", "atom": "N2", "which_is": "N in C12H33HfN4, bonded to 2 C and Hf, and to Zr of the surface", "atoms_like_it_with_itself": 1, "bond_lengths_ang": {"C": [1.47, 1.48], "Hf": [2.27], "surface Zr": [2.37]}, "height_over_the_clean_face's_outermost_heavy_atom_ang": 0.9, "binding_energy_eV": {"r²SCAN": 402.52, "HSE06": 402.61, "PBEsol": 402.68}, "shifts": [{"from": "free Hf(NEtMe)4's N bonded to 2 C and Hf", "eV": {"r²SCAN": -0.23, "HSE06": -0.2, "PBEsol": -0.25}, "initial-state_part_in_r²SCAN_eV": 0.9, "final-state_part_in_r²SCAN_eV": -1.13}], "in_r²SCAN": {"bader_charge_without_and_with_the_hole_e": [-1.29, -1.21], "species'_gain_of_bader_electrons_with_the_hole": 0.21, "correction_for_the_hole's_images_already_included_eV": 2.72}}, {"line": "C 1s", "atom": "C3", "which_is": "C in C12H33HfN4, bonded to 2 H, N and C", "atoms_like_it_with_itself": 4, "bond_lengths_ang": {"H": [1.09, 1.1], "N": [1.46], "C": [1.53]}, "height_over_the_clean_face's_outermost_heavy_atom_ang": 3.9, "binding_energy_eV": {"r²SCAN": 290.36, "HSE06": 290.4, "PBEsol": 290.39}, "shifts": [{"from": "free Hf(NEtMe)4's C bonded to 2 H, N and C", "eV": {"r²SCAN": -0.46, "HSE06": -0.46, "PBEsol": -0.45}, "initial-state_part_in_r²SCAN_eV": 0.47, "final-state_part_in_r²SCAN_eV": -0.93}], "in_r²SCAN": {"bader_charge_without_and_with_the_hole_e": [0.4, -0.72], "species'_gain_of_bader_electrons_with_the_hole": 0.14, "range_of_the_like_atoms'_initial-state_shifts_from_this_one_eV": [-0.11, 0.14], "correction_for_the_hole's_images_already_included_eV": 3.04}}, {"line": "N 1s", "atom": "N4", "which_is": "N in C12H33HfN4, bonded to 2 C and Hf", "atoms_like_it_with_itself": 2, "bond_lengths_ang": {"C": [1.46, 1.46], "Hf": [2.09]}, "height_over_the_clean_face's_outermost_heavy_atom_ang": 3.5, "binding_energy_eV": {"r²SCAN": 402.22, "HSE06": 402.25, "PBEsol": 402.42}, "shifts": [{"from": "free Hf(NEtMe)4's N bonded to 2 C and Hf", "eV": {"r²SCAN": -0.53, "HSE06": -0.56, "PBEsol": -0.52}, "initial-state_part_in_r²SCAN_eV": 0.38, "final-state_part_in_r²SCAN_eV": -0.91}], "in_r²SCAN": {"bader_charge_without_and_with_the_hole_e": [-1.26, -1.19], "species'_gain_of_bader_electrons_with_the_hole": 0.17, "correction_for_the_hole's_images_already_included_eV": 2.98}}, {"line": "N 1s", "atom": "N5", "which_is": "N in C12H33HfN4, bonded to H, 2 C and Hf", "atoms_like_it_with_itself": 1, "bond_lengths_ang": {"H": [1.04], "C": [1.47, 1.49], "Hf": [2.47]}, "hydrogen_bonds": ["donated to O, 1.67 Å from the H"], "height_over_the_clean_face's_outermost_heavy_atom_ang": 2.2, "binding_energy_eV": {"r²SCAN": 403.85, "HSE06": 403.93, "PBEsol": 403.95}, "shifts": [{"from": "free Hf(NEtMe)4's N bonded to 2 C and Hf", "eV": {"r²SCAN": 1.1, "HSE06": 1.12, "PBEsol": 1.01}, "initial-state_part_in_r²SCAN_eV": 1.59, "final-state_part_in_r²SCAN_eV": -0.49}], "in_r²SCAN": {"bader_charge_without_and_with_the_hole_e": [-1.22, -1.22], "species'_gain_of_bader_electrons_with_the_hole": 0.14, "correction_for_the_hole's_images_already_included_eV": 2.84}}, {"line": "C 1s", "atom": "C6", "which_is": "C in C12H33HfN4, bonded to 3 H and N", "atoms_like_it_with_itself": 4, "bond_lengths_ang": {"H": [1.09, 1.1, 1.1], "N": [1.46]}, "height_over_the_clean_face's_outermost_heavy_atom_ang": 4.7, "binding_energy_eV": {"r²SCAN": 290.24, "HSE06": 290.25, "PBEsol": 290.23}, "shifts": [{"from": "free Hf(NEtMe)4's C bonded to 3 H and N (the mean of 4 such atoms, at 290.79 eV in r²SCAN, which lie from 290.73 to 290.92)", "eV": {"r²SCAN": -0.55, "HSE06": -0.57, "PBEsol": -0.53}, "initial-state_part_in_r²SCAN_eV": 0.29, "final-state_part_in_r²SCAN_eV": -0.84}], "in_r²SCAN": {"bader_charge_without_and_with_the_hole_e": [0.37, -0.77], "species'_gain_of_bader_electrons_with_the_hole": 0.15, "range_of_the_like_atoms'_initial-state_shifts_from_this_one_eV": [-0.13, 0.24], "correction_for_the_hole's_images_already_included_eV": 3.11}}, {"line": "C 1s", "atom": "C7", "which_is": "C in C12H33HfN4, bonded to 3 H and C", "atoms_like_it_with_itself": 4, "bond_lengths_ang": {"H": [1.09, 1.09, 1.09], "C": [1.54]}, "height_over_the_clean_face's_outermost_heavy_atom_ang": 1.2, "binding_energy_eV": {"r²SCAN": 289.24, "HSE06": 289.28, "PBEsol": 289.22}, "shifts": [{"from": "free Hf(NEtMe)4's C bonded to 3 H and C", "eV": {"r²SCAN": -0.86, "HSE06": -0.83, "PBEsol": -0.89}, "initial-state_part_in_r²SCAN_eV": 0.45, "final-state_part_in_r²SCAN_eV": -1.31}], "in_r²SCAN": {"bader_charge_without_and_with_the_hole_e": [-0.08, -1.13], "species'_gain_of_bader_electrons_with_the_hole": 0.13, "range_of_the_like_atoms'_initial-state_shifts_from_this_one_eV": [-0.03, 0.04], "correction_for_the_hole's_images_already_included_eV": 2.71}}, {"line": "Zr 3d5/2", "atom": "Zr8", "which_is": "surface Zr bonded to 6 O, and to N of the species", "atoms_like_it_with_itself": 1, "bond_lengths_ang": {"O": [2.04, 2.13, 2.13, 2.17, 2.27, 2.53], "species N": [2.37]}, "height_over_the_clean_face's_outermost_heavy_atom_ang": -1.5, "binding_energy_eV": {"r²SCAN": 186.22, "HSE06": 186.28, "PBEsol": 185.88}, "shifts": [{"from": "the substrate's own line", "eV": {"r²SCAN": 0.11, "HSE06": 0.15, "PBEsol": 0.09}, "initial-state_part_in_r²SCAN_eV": 0.21, "final-state_part_in_r²SCAN_eV": -0.1}], "in_r²SCAN": {"bader_charge_without_and_with_the_hole_e": [2.62, 2.62], "correction_for_the_hole's_images_already_included_eV": 2.54}}, {"line": "O 1s", "atom": "O9", "which_is": "surface O bonded to 3 Zr, and to Hf of the species", "atoms_like_it_with_itself": 1, "bond_lengths_ang": {"Zr": [2.14, 2.27, 2.71], "species Hf": [2.23]}, "height_over_the_clean_face's_outermost_heavy_atom_ang": -0.6, "binding_energy_eV": {"r²SCAN": 534.46, "HSE06": 534.46, "PBEsol": 534.6}, "shifts": [{"from": "the substrate's own line", "eV": {"r²SCAN": -0.2, "HSE06": -0.17, "PBEsol": -0.23}, "initial-state_part_in_r²SCAN_eV": -0.05, "final-state_part_in_r²SCAN_eV": -0.15}], "in_r²SCAN": {"bader_charge_without_and_with_the_hole_e": [-1.38, -0.84], "correction_for_the_hole's_images_already_included_eV": 2.59}}, {"line": "O 1s", "atom": "O10", "which_is": "surface O bonded to 2 Zr", "atoms_like_it_with_itself": 1, "bond_lengths_ang": {"Zr": [1.99, 2.03]}, "hydrogen_bonds": ["accepted from N, 1.67 Å from the H"], "height_over_the_clean_face's_outermost_heavy_atom_ang": -0.4, "binding_energy_eV": {"r²SCAN": 533.69, "HSE06": 533.63, "PBEsol": 533.9}, "shifts": [{"from": "the substrate's own line", "eV": {"r²SCAN": -0.97, "HSE06": -1.01, "PBEsol": -0.93}, "initial-state_part_in_r²SCAN_eV": -0.89, "final-state_part_in_r²SCAN_eV": -0.08}], "in_r²SCAN": {"bader_charge_without_and_with_the_hole_e": [-1.25, -0.78], "correction_for_the_hole's_images_already_included_eV": 2.55}}, {"line": "O 1s", "atom": "O11", "which_is": "surface O bonded to H and Zr, and to Hf of the species", "atoms_like_it_with_itself": 1, "bond_lengths_ang": {"H": [0.96], "Zr": [2.16], "species Hf": [2.1]}, "height_over_the_clean_face's_outermost_heavy_atom_ang": 0.8, "binding_energy_eV": {"r²SCAN": 536.12, "HSE06": 536.11, "PBEsol": 536.12}, "shifts": [{"from": "the substrate's own line", "eV": {"r²SCAN": 1.46, "HSE06": 1.48, "PBEsol": 1.3}, "initial-state_part_in_r²SCAN_eV": 0.5, "final-state_part_in_r²SCAN_eV": 0.96}], "in_r²SCAN": {"bader_charge_without_and_with_the_hole_e": [-1.36, null], "correction_for_the_hole's_images_already_included_eV": 2.68}}], "agreement_of_the_functionals": {"shifts_whose_sign_they_agree_on": 10, "shifts_whose_sign_they_disagree_on": 0, "other_shifts_within_0.1_eV_of_zero_in_one_or_more": 1, "their_mean_span": "0.07 eV, or 11% of the shifts' mean size"}, "clean_face's_top_atoms'_binding_energies_in_r²SCAN_eV": ["O bonded to H and 2 Zr, 0.0 Å deep: 535.68", "O bonded to H and 2 Zr, 0.3 Å deep: 536.22", "Zr bonded to 7 O, 1.2 Å deep: 186.55", "O bonded to 3 Zr, 1.2 Å deep: 534.07", "Zr bonded to 6 O, 1.7 Å deep: 185.88", "O bonded to 4 Zr, 2.6 Å deep: 534.58", "Zr bonded to 7 O, 2.0 Å deep: 186.24", "O bonded to 3 Zr, 1.8 Å deep: 534.34", "O bonded to 3 Zr, 2.8 Å deep: 534.17"], "structure": {"about": "In Å, with z along the outward normal. The atoms with lines are numbered, and the rest of the species and the slab's nearest atoms follow.", "cell_ang": [[11.97, 0.0, 0.0], [-4.981, 11.115, 0.0], [0.0, 0.0, 26.0]], "atoms": ["Hf1 0.00 0.00 0.00", "N2 -2.10 0.44 -0.74", "C3 -0.60 2.20 2.26", "N4 -0.33 0.82 1.89", "N5 2.38 0.34 0.55", "C6 0.06 0.06 3.08", "C7 -4.20 1.89 -0.42", "Zr8 -1.86 0.25 -3.09", "O9 0.11 -0.43 -2.18", "O10 2.87 0.85 -2.05", "O11 0.45 1.86 -0.88", "H 2.72 0.57 -0.41", "C -1.61 -3.80 1.13", "C -0.74 -2.62 1.57", "N 0.08 -2.03 0.51", "C 1.00 -3.03 0.01", "H -2.21 -3.54 0.25", "H -1.01 -4.68 0.89", "H -2.29 -4.08 1.94", "H -0.10 -2.95 2.40", "H -1.39 -1.84 1.98", "H 1.66 -2.61 -0.76", "H 1.66 -3.42 0.80", "H 0.49 -3.88 -0.44", "C -2.71 1.66 -0.17", "C -2.82 -0.71 -0.17", "H -4.70 2.24 0.49", "H -4.73 0.98 -0.70", "H -4.36 2.68 -1.15", "H -2.16 2.53 -0.54", "H -2.56 1.61 0.91", "H -2.82 -0.65 0.93", "H -2.38 -1.64 -0.48", "H -3.87 -0.75 -0.49", "C -1.74 2.40 3.27", "H -1.49 1.97 4.24", "H -2.66 1.93 2.93", "H -1.92 3.47 3.42", "H -0.82 2.78 1.36", "H 0.31 2.64 2.70", "H 0.58 -0.85 2.81", "H -0.80 -0.21 3.71", "H 0.74 0.66 3.72", "C 2.64 2.86 0.84", "C 2.79 1.47 1.43", "C 3.11 -0.85 1.00", "H 3.17 3.56 1.49", "H 1.61 3.18 0.77", "H 3.09 2.91 -0.15", "H 2.23 1.39 2.37", "H 3.85 1.32 1.68", "H 2.73 -1.18 1.98", "H 4.18 -0.65 1.10", "H 2.98 -1.67 0.31", "H 0.04 2.72 -0.78", "Zr 3.88 0.05 -3.57", "Zr 1.32 1.90 -2.85", "O -3.80 -0.36 -3.01", "H 4.30 -1.52 -1.27", "O -1.42 -1.65 -3.93", "O -2.95 2.08 -3.19", "Zr 0.66 -2.22 -3.21", "O -0.58 1.75 -4.00", "O -5.36 3.48 -2.99", "O -3.62 -2.94 -1.92", "H -1.89 -5.31 -1.21", "O -0.62 -3.73 -2.57", "O 2.11 -6.56 -1.89", "O 1.89 -4.00 -2.85", "O -2.27 0.23 -5.58", "Zr -4.98 1.48 -3.29", "O 2.16 1.01 -4.50", "H -4.00 -3.75 -1.57", "O -6.24 0.01 -2.54", "O 0.06 3.80 -2.52", "O 4.71 -2.31 -1.64", "O 2.60 3.50 -2.90", "O 2.62 -1.61 -3.37"]}, "run_times": ["the ground state of a slab in VASP, in PBEsol and then r²SCAN and then HSE06, with its answer to a field (175 atoms): 3,227 s on 16 vCPUs (Intel Xeon).", "a core hole of a slab in VASP, in PBEsol and then r²SCAN and then HSE06, 11 runs (175 atoms): 2,162 to 5,411 s each on 16 vCPUs (AMD EPYC, Intel Xeon)."]}